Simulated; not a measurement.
{"subject": "Segregation of Mg to the coincidence interface of Rh(111) with Ti-terminated TiN(111)", "series": ["Guests at the coincidence interface of Rh(111) with Ti-terminated TiN(111), in which the guest changes", "Mg at the interfaces of Rh (fcc), in which the other material or the faces that meet changes"], "method": "Plane-wave PAW r²SCAN, at a cutoff of 510 eV, with no spin–orbit coupling, zero-point energy or entropy. The periodic cell has 187 sites and one guest for every 1.00 nm² of the interface, 10.7 Å from its images. Its size is fixed, and its second interface, whose atoms are held, is 13.2 Å away across the Rh. The learned potential PET-MAD proposed forms at the interface from 27 starts. r²SCAN relaxed 7 of those forms, mostly the likeliest to be lowest. The perfect crystal, in a cell of 108 sites, was searched likewise. The starts had the guest both on sites and in holes, and an atom that it replaces goes to the perfect crystal. A guest beside a vacancy wasn't tried, and a large one may lie lower there. Nor was it tried on the sites of the TiN or inside that, where it may lie lower. Relaxations ran to 0.015 eV/Å, looser than the program's default, on 4 k-points with a Gaussian smearing of 0.25 eV. Each energy is a single point on 25 k-points, at a smearing of 0.15 eV, with a search for lower electronic states, extrapolated to no smearing. In those the program solves a few k-points and interpolates to the rest, which isn't its default, and the search's trials take a coarser mesh. The other cells' meshes are about as dense. The other methods are such single points on r²SCAN's lowest structures, scaled to their own volume of Rh: PBEsol (480 eV, lengths × 0.9943) and RPBE (480 eV, lengths × 1.0142). Neighbours are an element's atoms up to 1.25 times as far as its nearest. A Bader charge is left out where the program warned that the basins are ill-defined. A segregation energy is a form's energy less that of the guest's lowest form in the perfect crystal, so a negative one means that the interface binds it. Whether the guest would dissolve or precipitate isn't tested.", "known_errors": "In our tests on 6 cases at interfaces, twice the area moved the lowest segregation energy by 0.04 eV on average (8% of the mean size, and at most 0.11 eV), and the change in the work of separation by 0.07 eV on average (8% of the mean size, and at most 0.18 eV). Harder searches on other potentials found a form over 0.05 eV lower, in the bulk or at the interface, in none of 20 random cases, and on the faces in 4 of 20. None of those tests had a compound wire or SiO2. ", "lab_check": "Too few measurements could be compared to pass or fail our segregation energies at interfaces. Against the only one, a loosely measured enthalpy at Al's interface with Al₂O₃, r²SCAN bound the guest too weakly, by 57% of the measured size.", "clean_interface": {"method": "r²SCAN", "surface_cells_of_wire_and_partner": [16, 13], "angle_between_their_shortest_lattice_vectors_deg": 13.9, "wire_strain_percent": 0, "partner_principal_strains_percent": [-0.4, -0.4], "wire_thickness_A": 13.2, "partner_thickness_A": 9.4, "wire_atoms_in_a_full_layer": 16, "wire_atoms_added_at_the_interface": 0, "wires_outer_layers": [{"atoms": 16, "spacing_from_the_partners_first_layer_A": 2.15}], "pairs_across_the_interface": {"Rh-N": {"shortest_A": 3.32}, "Rh-Ti": {"shortest_A": 2.34, "within_3.62_A": {"pairs_per_nm2": 54.0, "mean_A": 2.91}}}, "work_of_separation_J_m2": 5.56, "work_of_parting_one_layer_within_the_wire_J_m2": 3.4, "found_by": "learned potentials' searches over translations and the number of the wire's atoms, with the lowest forms relaxed in r²SCAN. The orientation and termination were chosen, and the interface was kept sharp."}, "in_the_perfect_crystal": [{"form": "in place of Rh", "r²SCAN": {"site_without_the_guest": {"neighbours": "12 Rh at a mean 2.69 Å", "Voronoi_volume_A3": 13.7}, "guest_to_neighbours_A": {"Rh": [2.7, 2.7, 2.7, 2.7, 2.7, 2.7, 2.7, 2.7, 2.7, 2.7, 2.7, 2.7]}, "guest_Voronoi_volume_A3": 14.0, "largest_move_of_the_host_A": 0.02, "guest_Bader_charge_e": 1.62, "guest_Hirshfeld_moment_muB": 0.0}, "PBEsol": {"guest_Hirshfeld_moment_muB": 0.0}, "RPBE": {"guest_Hirshfeld_moment_muB": 0.0}}], "at_the_interface": [{"form": "in place of Rh, 3.3 Å from the plane", "such_places_per_nm2": 3.0, "r²SCAN": {"site_without_the_guest": {"neighbours": "12 Rh at a mean 2.70 Å", "Voronoi_volume_A3": 13.9}, "guest_to_neighbours_A": {"Rh": [2.68, 2.7, 2.7, 2.7, 2.71, 2.72, 2.72, 2.72, 2.75, 2.76, 2.76, 2.78]}, "guest_Voronoi_volume_A3": 14.3, "largest_move_of_the_host_A": 0.05, "guest_Bader_charge_e": 1.61, "guest_Hirshfeld_moment_muB": 0.0, "segregation_energy_eV": -0.12}, "PBEsol": {"guest_Hirshfeld_moment_muB": 0.0}, "RPBE": {"guest_Hirshfeld_moment_muB": 0.0}}, {"form": "in place of Rh, 3.3 Å from the plane", "such_places_per_nm2": 3.0, "r²SCAN": {"site_without_the_guest": {"neighbours": "12 Rh at a mean 2.71 Å", "Voronoi_volume_A3": 14.0}, "guest_to_neighbours_A": {"Rh": [2.68, 2.7, 2.71, 2.71, 2.72, 2.73, 2.74, 2.75, 2.76, 2.76, 2.77, 2.78]}, "guest_Voronoi_volume_A3": 14.4, "largest_move_of_the_host_A": 0.07, "guest_Bader_charge_e": 1.61, "guest_Hirshfeld_moment_muB": 0.0, "segregation_energy_eV": -0.1}}, {"form": "in place of Rh, 3.3 Å from the plane", "such_places_per_nm2": 3.0, "r²SCAN": {"site_without_the_guest": {"neighbours": "12 Rh at a mean 2.71 Å", "Voronoi_volume_A3": 14.0}, "guest_to_neighbours_A": {"Rh": [2.69, 2.71, 2.71, 2.71, 2.74, 2.74, 2.75, 2.75, 2.75, 2.75, 2.76, 2.79]}, "guest_Voronoi_volume_A3": 14.5, "largest_move_of_the_host_A": 0.07, "guest_Bader_charge_e": 1.61, "guest_Hirshfeld_moment_muB": 0.0, "segregation_energy_eV": -0.08}}, {"form": "in place of Rh, 3.4 Å from the plane", "such_places_per_nm2": 3.0, "r²SCAN": {"site_without_the_guest": {"neighbours": "12 Rh at a mean 2.70 Å", "Voronoi_volume_A3": 13.9}, "guest_to_neighbours_A": {"Rh": [2.63, 2.67, 2.68, 2.71, 2.72, 2.73, 2.73, 2.74, 2.74, 2.75, 2.76, 2.82]}, "guest_Voronoi_volume_A3": 14.2, "largest_move_of_the_host_A": 0.08, "guest_Bader_charge_e": 1.61, "guest_Hirshfeld_moment_muB": 0.0, "segregation_energy_eV": -0.06}}, {"form": "in place of Rh, 3.3 Å from the plane", "such_places_per_nm2": 3.0, "r²SCAN": {"site_without_the_guest": {"neighbours": "12 Rh at a mean 2.70 Å", "Voronoi_volume_A3": 13.9}, "guest_to_neighbours_A": {"Rh": [2.69, 2.7, 2.71, 2.71, 2.71, 2.72, 2.72, 2.72, 2.73, 2.74, 2.74, 2.76]}, "guest_Voronoi_volume_A3": 14.3, "largest_move_of_the_host_A": 0.1, "guest_Bader_charge_e": 1.61, "guest_Hirshfeld_moment_muB": 0.0, "segregation_energy_eV": -0.04}}, {"form": "in place of Rh, 3.4 Å from the plane (the tightest site)", "such_places_per_nm2": 1.0, "r²SCAN": {"site_without_the_guest": {"neighbours": "12 Rh at a mean 2.68 Å", "Voronoi_volume_A3": 13.7}, "guest_to_neighbours_A": {"Rh": [2.66, 2.66, 2.66, 2.68, 2.68, 2.69, 2.72, 2.72, 2.72, 2.75, 2.75, 2.75]}, "guest_Voronoi_volume_A3": 13.9, "largest_move_of_the_host_A": 0.04, "guest_Bader_charge_e": 1.61, "guest_Hirshfeld_moment_muB": 0.0, "segregation_energy_eV": 0.04}}, {"form": "in place of Rh, 1.1 Å from the plane (the roomiest site)", "such_places_per_nm2": 3.0, "r²SCAN": {"site_without_the_guest": {"neighbours": "2 Ti at a mean 2.62 Å, 9 Rh at a mean 2.71 Å and 2 N at a mean 3.71 Å", "Voronoi_volume_A3": 14.2}, "guest_to_neighbours_A": {"Rh": [2.57, 2.64, 2.64, 2.64, 2.67, 2.7, 2.72, 2.74, 2.84], "Ti": [2.76, 3.0, 3.34]}, "guest_Voronoi_volume_A3": 14.7, "largest_move_of_the_host_A": 0.09, "guest_Bader_charge_e": 1.57, "guest_Hirshfeld_moment_muB": 0.0, "segregation_energy_eV": 0.9}}], "lowest_form": {"segregation_energy_eV": {"r²SCAN": -0.12, "PBEsol": -0.15, "RPBE": -0.13}, "agreement": "The methods agree on the sign. In r²SCAN, PBEsol and RPBE the interface binds the guest. They span 0.03 eV, or 20% of the largest."}, "cohesion": {"method": "The cell is parted between its two materials by 13 Å of vacuum, with a dipole correction, and relaxed. The change in the work of separation is the guest's energy on the faces less that in its lowest form at the interface (Rice and Wang's measure), so a positive one strengthens it and a negative one embrittles it. This is ideal brittle parting, with no plasticity, and it matters only as far as the guest gathers there. r²SCAN relaxed 6 of the potential's forms on the faces. The two materials stay joined at the cell's second interface.", "lab_check": "This sort missed its lab check, of the sign of a guest's effect on adhesion. With the guest in the lowest form that counted on either face, r²SCAN (in some cases r²SCAN+rVV10) had the right sign in 12 of 13 cases where it lowers a measured adhesion, and in 6 of 11 where it raises one (3 of 11 before we found values on oxides' faces unsound, and stopped counting them). With the guest kept on the wire's face those were 9 of 13 and 9 of 11. Most of the measurements are loose, and a bare face can be far more reactive than a real one.", "doubts": ["Some of these results are doubtful; see the notes after them."], "with_the_guest_on_the_face_of_the_wire": {"form": "in place of Rh, 0.4 Å beyond the outermost plane of the face of Rh", "r²SCAN": {"site_without_the_guest": {"neighbours": "9 Rh at a mean 2.68 Å"}, "guest_off_that_site_A": 0.38, "guest_to_neighbours_A": {"Rh": [2.76, 2.76, 2.76, 2.76, 2.76, 2.76, 2.93, 2.93, 2.93]}, "largest_move_of_the_host_A": 0.05, "guest_Bader_charge_e": 1.55, "guest_Hirshfeld_moment_muB": 0.0, "change_in_work_function_eV": -0.14, "segregation_energy_eV": -0.75}, "PBEsol": {"guest_Hirshfeld_moment_muB": 0.0}, "RPBE": {"guest_Hirshfeld_moment_muB": 0.0}, "change_in_work_of_separation_eV_per_guest": {"r²SCAN": -0.63, "PBEsol": -0.74, "RPBE": -0.5}}, "with_the_guest_on_the_face_of_the_other_material": {"form": "added, 2.3 Å beyond the outermost plane of the face of TiN", "r²SCAN": {"guest_to_neighbours_A": {"Ti": [2.87, 2.88, 2.88], "N": [3.81, 3.82, 3.82]}, "largest_move_of_the_host_A": 0.04, "guest_Hirshfeld_moment_muB": 0.08, "change_in_work_function_eV": -0.75}, "PBEsol": {"guest_Hirshfeld_moment_muB": 0.01}, "RPBE": {"guest_Hirshfeld_moment_muB": 0.02}}, "notes_on_the_results": {"doubts": ["In r²SCAN, PBEsol and RPBE, on the faces, the cell without the guest is magnetic, and the guest can change its moments.", "The clean Rh parts more easily within itself, so this isn't where the joint would break, and its own atoms may also gain by staying on the other face."]}}, "structure": {"about": "The lowest form at the interface, relaxed in r²SCAN, in Å, from the guest outwards. The interface is normal to z.", "cell": [[10.749, 0.0, 0.0], [-5.375, 9.309, 0.0], [5.375, -3.103, 22.64]], "atoms": "Mg 0.00 0.00 0.00; Rh 2.68 0.01 -0.05; Rh -1.29 -0.77 2.24; Rh -1.36 -2.33 -0.09; Rh 1.30 2.37 -0.07; Rh -1.39 2.32 -0.07; Rh 1.37 -2.35 -0.09; Rh -2.72 -0.01 -0.06; Rh 1.32 0.78 -2.25; Rh -0.02 -1.55 -2.27; Rh -1.37 0.77 -2.26; Rh -0.02 1.56 2.27; Rh 1.41 -0.82 2.26; Rh 0.05 -3.11 2.07; Rh 2.62 1.62 2.20; Rh 2.66 -1.54 -2.25; Rh -0.04 3.09 -2.25; Rh -2.75 1.50 2.20; Rh -2.71 -1.55 -2.25; Ti 0.35 -0.10 4.35; Rh -2.67 -3.01 2.20; Rh 3.96 2.34 -0.08; Rh -0.04 4.63 -0.05; Rh -1.42 3.82 2.21; Rh 4.01 -2.34 -0.04; Rh 4.00 0.78 -2.26; Rh 2.64 3.10 -2.27; Rh 4.01 -0.82 2.25; Rh -4.07 2.29 -0.09; Rh 1.32 -3.88 -2.27; Rh -2.72 3.08 -2.27; Rh -1.37 -3.87 -2.27; Rh 1.32 -0.78 -4.45; Rh -4.06 0.76 -2.26; Rh 1.30 3.95 2.22; Rh -0.03 1.55 -4.45; Rh -1.36 -0.76 -4.45; Rh -4.08 -0.75 2.25; Rh 2.71 -3.19 2.20; Ti -1.64 2.04 4.35; Ti -2.54 -0.84 4.33; Ti 1.22 2.70 4.35; Ti -0.52 -2.96 4.34; Rh 5.33 0.00 -0.04; Rh -2.72 4.61 -0.08; Rh 2.65 1.55 -4.46; Rh -0.02 -3.11 -4.45; Rh -2.73 1.55 -4.46; Ti 2.44 -2.23 4.34; Ti 3.29 0.56 4.33; N -0.87 -1.31 5.53; N -0.03 1.55 5.56; N 2.03 -0.58 5.54; Rh -4.12 3.82 2.08; Rh 5.35 -1.55 -2.25; Rh 4.00 -3.89 -2.25; Rh 4.00 -0.79 -4.44; Rh -1.36 3.86 -4.44; Rh 1.31 3.88 -4.45; Rh 2.67 -3.12 -4.44; Rh -2.71 -3.09 -4.44; Rh -4.06 -0.77 -4.44; Rh -5.51 1.55 2.19; N -2.89 0.83 5.53; Ti -4.53 1.30 4.33; N 1.19 -3.44 5.48; Rh 5.38 -3.08 2.24; N 2.87 2.24 5.53; Rh -5.41 3.09 -2.26; Rh -0.01 0.00 -6.65; Ti -1.26 0.34 6.73; Ti 1.71 -5.08 4.34; N -2.07 3.71 5.53; Ti 0.80 -1.79 6.71; Ti 1.63 1.08 6.73; Ti 5.35 -1.56 4.36; Rh 6.70 -2.32 -0.04; N -1.69 -4.22 5.48; Rh -1.35 -2.29 -6.62; Rh -5.40 4.66 -0.12; Rh -4.06 3.86 -4.44; Rh 1.36 -2.35 -6.62; Rh 2.67 -0.03 -6.65; Rh -5.42 1.54 -4.44; Rh 1.31 2.34 -6.65; Rh -1.38 2.31 -6.65; Rh -2.73 0.00 -6.65; N 4.10 -2.73 5.51; N 4.96 0.12 5.51; Ti -0.45 3.21 6.73; Ti -2.10 -2.52 6.72; Rh 5.36 -3.11 -4.44; Ti 4.55 -4.40 4.33; Ti 3.70 -1.07 6.74; Ti -3.32 2.50 6.72; N -4.95 2.99 5.48; N 0.39 -0.12 7.99; Rh 6.68 -3.87 -2.26; Rh 4.03 -2.35 -6.64; Rh -4.06 -2.30 -6.64; Rh -4.09 2.30 -6.62; Rh -6.77 3.97 2.08; Rh -0.01 4.67 -6.65; Ti -0.02 -4.66 6.69; Ti 2.87 -3.93 6.72; Ti 4.54 1.78 6.72; N -2.50 -0.85 7.98; N -1.68 2.02 7.99; Rh -2.69 4.62 -6.61; N -0.44 -2.99 7.96; N 1.21 2.74 7.99; Rh -5.42 -0.02 -6.64; Ti -6.62 3.37 4.33; N 2.45 -2.26 7.97; N 3.29 0.60 7.98; Rh -6.76 3.88 -4.44; Rh 0.08 -1.56 -8.89; Rh -1.34 0.75 -8.94; Rh 1.32 0.81 -8.94; N 7.00 -2.06 5.51; Rh 8.01 -4.63 -0.08; N -4.56 1.31 7.97; Ti 7.40 -3.74 4.34; Ti -0.84 -1.33 9.23; Ti -0.02 1.55 9.26; Rh -2.66 -1.50 -8.91; Ti 5.75 -3.23 6.73; Ti 6.60 -0.37 6.73; Rh 2.69 -1.63 -8.91; Rh -0.06 3.08 -8.94; Ti 2.05 -0.59 9.23; N 4.11 3.46 7.96; N 1.63 -5.13 7.96; N 6.17 -4.92 5.54; Rh -5.40 4.66 -6.58; Ti -2.91 0.82 9.23; N 5.35 -1.56 7.97; Rh -6.79 2.31 -6.61; Rh -2.76 3.01 -8.89; Rh -4.14 0.78 -8.91; Ti 1.21 -3.46 9.22; Ti 2.87 2.27 9.23; N 4.51 -4.42 7.98; Ti 4.10 -2.74 9.21; Ti 4.95 0.12 9.21; Rh -1.35 5.35 -8.91; N -1.24 0.33 10.46; Rh -5.40 -1.56 -8.93; N 0.82 -1.80 10.42; N 1.64 1.11 10.46; Rh -5.49 3.12 -8.78; Ti -4.98 2.98 9.21; N -2.08 -2.53 10.41; N -0.48 3.20 10.46; Rh -4.03 5.34 -8.78; N 3.70 -1.06 10.43; Ti -0.90 -1.31 -11.03; Ti -0.02 1.55 -11.05; N -3.35 2.49 10.42; Ti 2.03 -0.57 -11.03; Rh -6.82 0.79 -8.91; Ti 3.27 -5.62 9.23; N -0.02 -4.66 10.39; Ti -2.88 0.82 -11.03; Rh -8.09 4.70 -6.62; N 2.84 -3.94 10.41; N 4.54 1.81 10.41; N 7.41 -3.71 7.97; Ti 7.83 -5.39 6.72; Ti 7.00 -2.05 9.21; Ti -2.07 3.73 -11.03; Ti -3.78 -2.05 -11.04; Ti 0.77 4.38 -11.03; Ti 4.11 -2.71 -11.04; Ti 6.16 -4.89 9.23; Rh -6.68 5.49 -8.78; N 5.74 -3.23 10.43; N 6.61 -0.38 10.43; Ti -4.90 2.94 -11.03; Ti -5.78 0.09 -11.04; Rh -8.14 3.19 -8.89; Ti -4.17 5.94 -11.03; Ti 9.07 -4.19 9.22; Ti -7.86 2.22 -11.03; Rh -9.38 5.49 -8.91; Ti -7.13 5.07 -11.03; N 7.83 -5.36 10.42"}, "run_times": ["relaxations with the learned potential PET-MAD, which propose the guest's sites, 3 runs (108 to 187 atoms): 149 to 203 s each on 16 vCPUs (AMD EPYC, Intel Xeon).", "r²SCAN relaxation, 3 runs (108 to 109 atoms): 135 to 545 s each on 8 vCPUs (AMD EPYC, Intel Xeon).", "r²SCAN single point, with a search for lower electronic states, in the DFT code, 3 runs (108 to 187 atoms): 35 to 129 s each on one H200.", "r²SCAN single point, with a search for lower electronic states, in the DFT code, 7 runs (108 to 187 atoms): 541 to 2,682 s each on 16 vCPUs (AMD EPYC, Intel Xeon).", "PBEsol stresses of the perfect crystal, for its lattice, in the DFT code (1 atoms): 6 s on 16 vCPUs (AMD EPYC).", "PBEsol single point, with a search for lower electronic states, in the DFT code (108 atoms): 255 s on 16 vCPUs (Intel Xeon).", "PBEsol single point, with a search for lower electronic states, in the DFT code, 5 runs (108 to 188 atoms): 25 to 130 s each on one H100.", "RPBE stresses of the perfect crystal, for its lattice, in the DFT code (1 atoms): 5 s on 16 vCPUs (AMD EPYC).", "RPBE single point, with a search for lower electronic states, in the DFT code (108 atoms): 247 s on 16 vCPUs (AMD EPYC).", "RPBE single point, with a search for lower electronic states, in the DFT code, 2 runs (108 to 187 atoms): 24 to 74 s each on one H200.", "r²SCAN relaxation (187 atoms): 13 s on one H200.", "r²SCAN relaxation, 8 runs (187 atoms): 201 to 1,481 s each on 16 vCPUs (AMD EPYC, Intel Xeon).", "r²SCAN single point, with a search for lower electronic states, in the DFT code, in which at least one calculation stopped for want of memory: 140 s on 16 vCPUs (AMD EPYC).", "r²SCAN single point, with a search for lower electronic states, in the DFT code (187 atoms): 3,528 s on 32 vCPUs (Intel Xeon).", "PBEsol single point, with a search for lower electronic states, in the DFT code, 2 runs (187 atoms): 68 to 77 s each on one H200.", "RPBE single point, with a search for lower electronic states, in the DFT code, 5 runs (187 to 188 atoms): 45 to 135 s each on one H100.", "r²SCAN relaxation, 8 runs (187 to 188 atoms): 51 to 78 s each on one H100.", "r²SCAN single point, with a search for lower electronic states, in the DFT code, 3 runs (187 to 188 atoms): 88 to 121 s each on one H100."]}